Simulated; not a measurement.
{"formula": "YSiSe3", "space_group": "P2_1/c", "property": "relaxed structure and formation energy", "method": {"name": "r²SCAN", "program": "dft", "known_error": "On compounds other than oxides and halides in our tests, it missed measured formation enthalpies by 0.06 eV per atom and volumes by 1.6% on average. Its competing phases and elements may have used any of our builds. Put on one zero, their energies agreed within 0.13 meV per atom in nine of ten, but about one magnetic run in fifty ended in another state."}, "notes": ["A learned potential took the relaxation's first steps, and DFT finished it. No distortion of lower symmetry was looked for, except any that an order of spins or orbitals brings, so the crystal may be unstable against one.", "The hull is built from a list of measured and predicted phases of these elements, in the same method. Most of those were relaxed by a learned potential and then loosely by DFT, which in a few left the potential's cell as it was.", "In our tests the cohesive energies of 22 transition metals missed by 0.4 eV per atom on average, and a compound carries its elements' errors in proportion.", "A label such as Se1 counts that element's sites, in the structure's order.", "The formation energy is relative to hcp Y (ferromagnetic in r²SCAN, unlike the real metal; the moments lower that metal by about 40 meV per Y atom), diamond Si and trigonal Se.", "Our list of phases has no other structure of this formula, so none was compared.", "The gap in r²SCAN is typically 20 to 30% too narrow, by our tests."], "values": {"formation_energy_eV_per_atom": -1.308, "energy_above_hull_meV_per_atom": 28, "cohesive_energy_eV_per_atom": 4.58, "band_gap_eV": 2.22, "gap_is_direct": false, "least_direct_gap_eV": 2.33, "density_g_per_cm3": 4.79, "volume_Å3_per_atom": 24.52, "magnetic_order": "none", "dimensions_of_bonding": 3, "is_polar": false, "nearest_neighbours_Å": {"Si–Se": 2.26, "Y–Se": 2.89}, "neighbours": {"Y": "8 Se at 2.89 to 3.46 Å", "Si": "3 Se (2 at 2.26 and 1 at 2.28 Å) and 1 Si at 2.27 Å [SiSe₃, with angles of 109, 114 and 117°]", "Se1": "1 Si at 2.28 Å and 3 Y (1 at 2.94, 1 at 3.00 and 1 at 3.39 Å)", "Se2": "1 Si at 2.26 Å and 3 Y (1 at 3.02, 1 at 3.08 and 1 at 3.46 Å)", "Se3": "1 Si at 2.26 Å and 2 Y at 2.89 and 2.94 Å"}, "shortest_distances_of_other_pairs_Å": {"Y–Si": 3.7}, "lowest_mixture_of_other_formulas": [{"formula": "Y2Se3", "space_group": "Fddd", "share_of_atoms": 0.5, "formation_energy_eV_per_atom": -2.198, "structure_is_from": "the Materials Project"}, {"formula": "SiSe2", "space_group": "P2_1/c", "share_of_atoms": 0.45, "formation_energy_eV_per_atom": -0.526, "structure_is_by_analogy": true}, {"formula": "Si", "share_of_atoms": 0.05}], "energy_above_that_mixture_meV_per_atom": 28}, "structure": {"cell": {"a": 6.759, "b": 7.465, "c": 11.584, "beta": 122.96}, "sites": [["Y", "4e", 0.2043, 0.1239, 0.2512], ["Si", "4e", 0.1421, 0.6029, 0.0637], ["Se", "4e", 0.0806, 0.1747, 0.9275], ["Se", "4e", 0.2777, 0.6933, 0.9328], ["Se", "4e", 0.4171, 0.0267, 0.7646]], "relaxed_in": "r²SCAN", "before_relaxation": {"source": "a calculated one from the Alexandria database", "space_group": "P2_1/c", "cell": {"a": 6.802, "b": 7.526, "c": 11.548, "beta": 123.12}, "sites": [["Y", "4e", 0.2057, 0.1252, 0.2505], ["Si", "4e", 0.1434, 0.602, 0.0645], ["Se", "4e", 0.081, 0.1741, 0.929], ["Se", "4e", 0.279, 0.6925, 0.9318], ["Se", "4e", 0.42, 0.0267, 0.7688]]}}, "notes_on_the_results": {"notes": ["Through its 8 Se, Y shares edges with 4 Y and 2 Si, and corners with 6 Y and 4 Si. Through its 3 Se, Si shares edges with 2 Y, and corners with 4 Y.", "The SiSe₂ in the mixture lies 9 meV per atom below a measured form, which is in space group Ibam (COD 2107125).", "No moments survive from a start with parallel spins.", "The band gap is indirect, from Γ to a point near k = (0.41, 0.07, −0.37). The least direct gap lies at Γ. Here k is in the reciprocal axes of the conventional cell."]}, "run_times": {"relaxation_and_ground_state": ["The learned potential PET-MAD, first guess at the structure, which DFT may not use (20 atoms): 17 s on 4 vCPUs (AMD EPYC).", "r²SCAN single point (20 atoms, 24 k-points, spin-polarised): 30 s on 4 vCPUs (AMD EPYC).", "r²SCAN single point (20 atoms, 90 k-points): 14 s on 16 vCPUs (AMD EPYC).", "r²SCAN relaxation (20 atoms, 24 k-points, 7 steps): 9 s on 16 vCPUs (AMD EPYC).", "r²SCAN single point with band energies, 2 runs (20 atoms, 24 k-points): 12 s (bands at 24 k-points) and 17 s (bands at 70 k-points) on 16 vCPUs (AMD EPYC).", "r²SCAN single point with band energies (20 atoms, 24 k-points, bands at 10 k-points): 18 s on 4 vCPUs (AMD EPYC).", "Together these used 18 vCPU-minutes."]}}